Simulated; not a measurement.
{"formula": "Ni2PdSe4", "space_group": "Fd-3m", "property": "Bader charges", "method": {"name": "r²SCAN, with Bader's analysis of the density", "program": "our DFT code", "known_error": "In our tests on over 100 crystals, our DFT code's and VASP's mean charges of an element differed by 0.01 e in the median, and by about 0.3 e at most, in perchlorates, where our DFT code's match a calculation with all the electrons."}, "notes": ["A Bader charge is not an oxidation state: in a salt it's usually smaller, and in an alloy it also counts how the atoms share the space.", "Our own script averages the atoms' charges, and gives any maximum of the density on a bond between two like atoms of a non-metal or metalloid to those atoms.", "Electrons between the atoms, as in an electride, count as an atom's unless the density has a maximum there."], "caution": "The crystal's structure or ground state is in some doubt; see the notes after the results.", "values": {"mean_charges_e": {"Ni": 0.5, "Pd": 0.11, "Se": -0.28}, "mean_basin_volumes_Å3": {"Ni": 10.7, "Pd": 21.3, "Se": 22.1}}, "structure": {"origin_choice": 2, "cell": {"a": 10.153}, "sites": [["Ni", "16c", 0, 0, 0], ["Pd", "8b", 0.375, 0.375, 0.375], ["Se", "32e", 0.2361, 0.2361, 0.2361]], "relaxed_in": "r²SCAN", "starting_structure": "a calculated one from the Alexandria database"}, "ground_state": {"method": "r²SCAN", "program": "our DFT code", "energy_above_hull_meV_per_atom": 13, "magnetic_order": "ferromagnetic"}, "notes_on_the_results": {"notes": ["The remaining notes are on the crystal's structure and ground state.", "DFT often gives a metal weak moments that the real one lacks, so this one's may not be real."]}, "run_times": {"this_property": ["Our DFT code, r²SCAN single point with Bader charges (14 atoms, 7×7×7 k-mesh, spin-polarised): 2.8 min on 4 vCPUs (Intel Xeon)."]}}